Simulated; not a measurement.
{"formula": "La6As3P2Se", "space_group": "C2/m", "property": "plasma frequency and Fermi velocity", "method": {"name": "r²SCAN+rVV10", "program": "The DFT code and BoltzTraP2 26.3.1", "known_error": "In our tests on 28 metals, its plasma frequencies missed the measured ones by 13% in the median and were mostly too high, most of all in the magnets Fe and FeSn, at 1.7 and 2.6 times the measured."}, "notes": ["BoltzTraP2 interpolated the bands from 1171 irreducible k-points. The sums over the Fermi surface are at 300 K, without spin–orbit coupling. The plasma frequency is Drude's, unscreened. All electrons are taken to have one mean free path λ, which isn't calculated. Correlations that make electrons heavier are left out."], "structure": {"cell": {"a": 18.828, "b": 4.325, "c": 8.653, "beta": 103.17}, "sites": [["La", "4i", 0.1684, 0, 0.0804], ["La", "4i", 0.1692, 0, 0.589], ["La", "4i", 0.4983, 0, 0.2428], ["As", "2a", 0, 0, 0], ["As", "4i", 0.335, 0, 0.6662], ["P", "4i", 0.334, 0, 0.1681], ["Se", "2c", 0, 0, 0.5]], "relaxed_in": "r²SCAN+rVV10", "starting_structure": "a calculated one from the Alexandria database"}, "values": {"plasma_frequency_eV": 2.81, "rms_fermi_velocity_1e5_m_per_s": 6.47, "resistivity_times_mean_free_path_1e-16_ohm_m2": 40.9, "lowest_plasma_frequency_eV": 2.65, "highest_plasma_frequency_eV": 2.92, "resistivity_times_mean_free_path_along_best_axis_1e-16_ohm_m2": 37.4, "resistivity_times_mean_free_path_along_worst_axis_1e-16_ohm_m2": 47.2}, "ground_state": {"method": "r²SCAN+rVV10", "program": "dft", "energy_above_hull_meV_per_atom": 7, "magnetic_order": "none"}, "notes_on_the_results": {"notes": ["The plasma frequency is 2.92 eV along b, 2.85 at 3° from the normal to the ab plane and 2.65 at 3° from a, with a root mean square of 2.81. On their own k-mesh, these sums have 0.21 states per eV and atom at the Fermi level.", "The resistivity times λ is 37.4 × 10⁻¹⁶ Ω m² along b, 39.3 at 3° from the normal to the ab plane and 47.2 at 3° from a, with a harmonic mean of 40.9."]}, "run_times": {"this_property": ["r²SCAN+rVV10 single point with band energies, 7 runs (12 atoms, 162 k-points): from 19 s (bands at 69 k-points) to 74 s (bands at 1,171 k-points) on 16 vCPUs (AMD EPYC), summing to 4.6 min.", "BoltzTraP2, band interpolation and Boltzmann transport, 4 runs (12 atoms, 3 bands): from 3 s (69 irreducible k-points) to 7 s (1,171 irreducible k-points) on 4 vCPUs (Intel Xeon), summing to 18 s.", "Together these used 74 vCPU-minutes."]}}